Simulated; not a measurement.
{"formula": "Rb3Sb2Br9", "space_group": "P-3m1", "property": "dielectric response", "method": {"name": "r²SCAN perturbation theory for the field, and r²SCAN+rVV10 finite displacements for the vibrations, at 0 K", "program": "dft", "known_error": "In our tests against measurements, in r²SCAN, electronic permittivities of main-group and closed-shell compounds were typically 4% too high (65 crystals)."}, "notes": ["The indices and the reflectance, at normal incidence, hold well below the gap and above the vibrations, and the polarisability is by Clausius and Mossotti's relation. A single permittivity is a mean over directions, and the single index and the reflectance follow from the mean electronic permittivity. The principal indices are listed lowest first, and the birefringence is their spread.", "Tensors have x along a and y in the plane of a and b, and a Born tensor is that of the atom at its site's listed position, with a row for each direction of the field. An element's sites are numbered in the structure's order.", "The listed frequencies are harmonic, at Γ and transverse, with each degenerate set given once, and a negative one is imaginary. Stability away from Γ wasn't calculated.", "The values leave out spin–orbit coupling.", "The remaining notes are on the crystal's structure and ground state.", "A real form can lie above another if it is made at high pressure or temperature. DFT can also misrank two forms, as r²SCAN puts rutile above anatase, and hcp Co above bcc.", "The gap of a halide in r²SCAN+rVV10 is typically 25 to 35% too narrow, by our tests.", "With spin–orbit coupling a gap in r²SCAN+rVV10 is usually too narrow, so it needn't be nearer the real one than the gap without."], "caution": "Some of these results are doubtful; see the notes after them.", "values": {"static_permittivity": null, "electronic_permittivity": 4.26, "ionic_permittivity": null, "refractive_index": 2.06, "principal_refractive_indices": [2.055, 2.069, 2.069], "birefringence": 0.014, "reflectance_below_the_gap": 0.121, "electronic_polarisability_Å3_per_formula_unit": 61.9, "static_permittivity_tensor": null, "electronic_permittivity_tensor": [[4.28, 0, 0], [0, 4.28, 0], [0, 0, 4.22]], "born_charges_e": [{"site": "Rb1", "mean": 1.24, "tensor": [[1.43, 0, 0], [0, 1.43, 0], [0, 0, 0.87]]}, {"site": "Rb2", "mean": 1.29, "tensor": [[1.19, 0, 0], [0, 1.19, 0], [0, 0, 1.49]]}, {"site": "Sb", "mean": 4.66, "tensor": [[4.67, 0, 0], [0, 4.67, 0], [0, 0, 4.64]]}, {"site": "Br1", "mean": -1.67, "tensor": [[-0.62, 0, 0], [0, -2.69, -1.95], [0, -1.22, -1.71]]}, {"site": "Br2", "mean": -1.36, "tensor": [[-1.78, 0.72, -0.91], [0.72, -0.95, 0.53], [-1.05, 0.6, -1.33]]}], "infrared_active_frequencies_cm-1": [-18, 22, 34, 36, 36, 48, 72, 74, 75, 80, 135, 157, 178, 181], "permittivity_that_each_adds": null, "other_optical_frequencies_cm-1": [-18, 11, 20, 35, 37, 47, 69, 72, 91, 110, 183, 215], "highest_polar_longitudinal_frequency_cm-1": 212}, "structure": {"cell": {"a": 7.736, "c": 9.597}, "sites": [["Rb", "1a", 0, 0, 0], ["Rb", "2d", "1/3", "2/3", 0.3329], ["Sb", "2d", "1/3", "2/3", 0.8072], ["Br", "3e", 0.5, 0, 0], ["Br", "6i", 0.1658, 0.8342, 0.6582]], "relaxed_in": "r²SCAN+rVV10", "starting_structure": "a calculated one from the Materials Project"}, "ground_state": {"method": "r²SCAN+rVV10", "program": "dft", "energy_above_hull_meV_per_atom": 14, "magnetic_order": "none"}, "notes_on_the_results": {"notes": ["The static permittivity is too unsure to count as a result. A polar vibration, at 18i cm⁻¹, is too near zero to tell whether the crystal would distort, since for such a vibration a real frequency under 20 cm⁻¹ can't be told from an imaginary one. From the electrons and the real vibrations alone, the static permittivity would be 14.2 in the plane of a and b and 15.2 along c, with a mean of 14.5.", "The lowest optical vibration's kinetic energy is 98% Br, and the highest one's 58% Br and 41% Sb.", "By site, the lowest vibration's kinetic energy is 72% Br1 and 27% Br2.", "The structure's symmetry forbids piezoelectricity.", "The remaining notes are on the crystal's structure and ground state.", "The crystal lies 14 meV per atom above another structure of this formula, one from the Materials Project in space group P2_1/c."]}, "run_times": {"this_property": ["r²SCAN+rVV10 finite-difference Γ-point phonons with their ground state (14 atoms, 36 k-points): 45 s on 16 vCPUs (AMD EPYC).", "r²SCAN DFPT permittivity and Born charges with their ground state (14 atoms, 36 k-points, further k-points of its own for the field's response): 12 s on 16 vCPUs (AMD EPYC).", "Together these used 15 vCPU-minutes."]}}